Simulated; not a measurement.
{"formula": "Cs2Cd3Te4", "space_group": "Ibam", "property": "relaxed structure and ground state", "method": {"name": "r²SCAN-L", "program": "VASP 6.6.1", "in_general": "The crystal is relaxed with density functional theory in VASP, a plane-wave PAW code, using r²SCAN-L, a meta-GGA functional that takes the density's Laplacian in place of the orbitals' kinetic energy, with spin. DFT starts from a learned potential's guess (PET-MAD or PET-OMat) where that lies near the starting structure, and from the starting structure too where the guess goes far. A few collinear magnetic orders are tried wherever a moment survives, and the relaxation keeps the starting symmetry unless such an order lowers it. All this is at 0 K, for perfectly ordered crystals, without zero-point energy, spin–orbit coupling, a Hubbard U or long-range dispersion forces. VASP gives the energies, forces and stresses, and our own optimiser moves the atoms and the cell, with the stress corrected for the finite cutoff. With moments it converges badly in VASP at these settings. In our tests on 16 small magnets a tenth of its runs failed, and only four crystals had a result after four or more hours on 16 CPUs. Four elements that it doesn't take here converged in it to energies that seem too low by over 0.1 eV per atom, and a compound could do the same.", "caveats": ["Spin–orbit coupling, which is left out, may narrow this gap. In our tests on 257 tellurides, pooled over methods from PBE and r²SCAN to hybrids and G₀W₀, it took 0.2 eV off the gap in the median, and up to 0.6.", "In our tests this functional took one or more elements, which it isn't run on, to energies that seem too low by over 0.1 eV per atom. A compound could do the same."]}, "structure": {"cell": {"a": 6.79, "b": 13.233, "c": 15.66}, "sites": [["Cs", "8j", 0.2306, 0.3778, 0], ["Cd", "4a", 0, 0, 0.25], ["Cd", "8g", 0, 0.273, 0.25], ["Te", "16k", 0.2248, 0.8691, 0.3587]], "relaxed_in": "r²SCAN-L", "starting_structure": "a measured one from the Crystallography Open Database", "before_relaxation": {"space_group": "Ibam", "cell": {"a": 6.667, "b": 13.01, "c": 15.39}, "sites": [["Cs", "8j", 0.2312, 0.378, 0], ["Cd", "4a", 0, 0, 0.25], ["Cd", "8g", 0, 0.2719, 0.25], ["Te", "16k", 0.2264, 0.8697, 0.3593]]}}, "values": {"volume_Å3_per_atom": 39.09, "density_g_per_cm3": 5.26, "formation_energy_eV_per_atom": -0.858, "band_gap_eV": 2.02, "least_direct_gap_eV": 2.02, "magnetic_order": "none"}, "measured": ["Measured at an unlisted temperature: a = 6.667 Å, b = 13.010 Å and c = 15.390 Å (Narducci and Ibers, Journal of Alloys and Compounds 306, 170, 2000; COD 1521662). The relaxed volume is 5.4% larger. In the measured cell, the relaxed fractional coordinates put every atom within 0.02 Å of its measured place."], "notes_on_the_results": {"notes": ["Relaxed Cs₂Cd₃Te₄: space group Ibam, 18 atoms in the primitive cell, 39.09 Å³ per atom, 5.26 g/cm³", "Neighbours: Cs has 8 Te at 3.95 to 4.09 Å [CsTe₈ cube]. Cd1 has 4 Te at 2.87 Å [CdTe₄ tetrahedron, angles 106 to 116°]. Cd2 has 4 Te (2 at 2.83 and 2 at 2.96 Å) and 2 Cd at 3.45 Å [CdTe₄ tetrahedron, angles 101 to 127°]. Te has 3 Cd (1 at 2.83, 1 at 2.87 and 1 at 2.96 Å) and 4 Cs at 3.95 to 4.09 Å.", "Formation energy: −0.858 eV per atom, from bcc Cs (space group Im-3m), hcp Cd (space group P6_3/mmc) and trigonal Te (space group P3_121).", "Magnetism: no moments survive from a start with parallel spins.", "Band gap (r²SCAN-L): 2.02 eV, direct, at Γ. Spin–orbit coupling, which is left out, may narrow this gap. In our tests on 257 tellurides, pooled over methods from PBE and r²SCAN to hybrids and G₀W₀, it took 0.2 eV off the gap in the median, and up to 0.6."]}, "run_times": {"this_calculation": ["VASP, r²SCAN-L single point (18 atoms, 16 k-points, spin-polarised, light settings): 20 min on 16 vCPUs (Intel Xeon).", "The learned potential PET-OMat, finite-difference Hessian to precondition DFT's relaxation, 2 runs (18 atoms): 8 to 10 s each on 4 vCPUs.", "VASP, r²SCAN-L relaxation, 2 runs (18 atoms): 17 min (45 k-points, 3 steps) and 1.9 h (16 k-points, 7 steps) on 16 vCPUs.", "VASP, r²SCAN-L single point with band energies (18 atoms, 24 k-points, bands at 33 k-points): 16 min on 16 vCPUs (Intel Xeon).", "Together these used 45 vCPU-hours."]}}